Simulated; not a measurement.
{"formula": "Ca3Cu2Zn2As4", "space_group": "P-3m1", "property": "point defect", "of": {"defect": "Mg on Cu's site"}, "method": {"name": "HSE06 supercell at one k-point, with the atoms held where r²SCAN left them after a search in PBEsol, and corrected for its size", "program": "VASP 6.6.1, with our DFT code for the band gap and the permittivities, and pydefect 0.10.1 for the correction"}, "notes": ["Only the nearest neighbours are listed, so longer bonds may be left out.", "A shallow level's depth isn't the hybrid's own, since the model takes its mass and permittivity from the study in r²SCAN."], "caution": "Some of these results are doubtful; see the notes after them.", "structure": {"cell": {"a": 4.155, "c": 14.911}, "sites": [["Ca", "1a", 0, 0, 0], ["Ca", "2c", 0, 0, 0.2661], ["Cu", "2d", "1/3", "2/3", 0.1347], ["Zn", "2d", "1/3", "2/3", 0.5616], ["As", "2d", "1/3", "2/3", 0.3876], ["As", "2d", "1/3", "2/3", 0.8669]], "relaxed_in": "r²SCAN", "starting_structure": "a calculated one from the Open Quantum Materials Database"}, "values": {"host_band_gap_eV": 0.67, "stable_charges": [1, 0], "transition_levels": [{"charges": "+1/0", "above_valence_band_eV": 0.67, "below_conduction_band_eV": 0.0, "kind": "shallow donor"}]}, "ground_state": {"method": "r²SCAN", "program": "our DFT code", "energy_above_hull_meV_per_atom": 0, "magnetic_order": "none"}, "notes_on_the_results": {"notes": ["Charges from +1 to −1 were calculated, in a supercell of 77 atoms whose images lie 11.0 Å apart. There, at one mean-value k-point, away from Γ, VASP relaxed ten defect structures with PBEsol, and then, with r²SCAN, the best at each charge that the defect held. A relaxation stops, often at its first step in the second functional, once it is predicted to gain under 4 meV more in the first or 8 meV in the second, and that gain is counted. One that runs out of steps may have up to 50 meV left. The size correction (after Kumagai and Oba) uses a static permittivity of 17 to 21 by axis, from our DFT code's perturbation theory with r²SCAN. That functional gives this crystal a direct gap of only 0.21 eV, so the permittivity is a rough one, from a coarse k-mesh that avoids the points of high symmetry.", "VASP then ran HSE06 on two of the defect's structures and on the perfect cell, with the atoms held. Those are the states that were stable in r²SCAN or might become so, and the hybrid hasn't tested any other charge. The valence-band top is the perfect cell's highest level, moved by r²SCAN's step from its k-point to the true top, and the gap of 0.7 eV is HSE06's by our DFT code.", "As the Fermi level rises through the gap, the defect's charge goes from +1 to 0. (+1/0) is shallow: no deeper state of its electron was found, and a hydrogen-like model with a calculated band mass of 0.18 free-electron masses binds it by under 0.01 eV. No negative state was found to be stable in the gap.", "Counting from the valence-band top, the study from r²SCAN's energies, in the same gap, has (+1/0) shallow, under 0.01 eV from the conduction-band bottom by a hydrogen-like model.", "At a charge of +1, it has 3 As at 2.47 Å, where Cu had 3 As at 2.40 Å.", "In HSE06 some of the charge is in a band at a charge of 0, so that state is left out.", "At a charge of −1 the extra electrons spread widely from each of the search's usual starting structures that settled in PBEsol, whose conduction band lies too low. A DX centre isn't ruled out.", "These further numbers aren't settled. A state at a charge of 0 isn't counted, since some of the charge is in a band. If it is counted, then by HSE06's own states, at +1 and 0, (+1/0) lies 0.05 eV inside the conduction band. The energy of so spread an electron depends on the cell. At its one k-point, the perfect crystal's lowest empty level lies 0.29 eV above the conduction-band bottom, and the electron gains up to 0.08 eV by exchange with itself.", "The remaining notes are on the crystal's structure and ground state.", "In r²SCAN, a gap as narrow as this crystal's is often half the real one, or less."], "on_the_method": {"known_error": "Twenty donors' levels were 0.13 eV from measured ones on average, but the eight deeper than 0.1 eV were 0.3 off and the worst 1.2."}}, "run_times": {"this_property": ["Our DFT code, r²SCAN single point (11 atoms, 72 k-points): 8 s on 4 vCPUs (AMD EPYC).", "Our DFT code, HSE06 single point with band energies, 3 runs (11 atoms, 98 k-points): from 69 s (bands at 1 k-point) to 2.2 min (bands at 4 k-points) on 16 vCPUs (AMD EPYC), summing to 4.7 min.", "Our DFT code, r²SCAN single point with band energies (11 atoms, 98 k-points, bands at 4 k-points): 7 s on 4 vCPUs (AMD EPYC).", "Our DFT code, r²SCAN DFPT permittivity and Born charges with their ground state (11 atoms, 54 k-points): 3.0 min on 16 vCPUs (AMD EPYC).", "Our DFT code, r²SCAN DFPT Γ-point phonons with their ground state (11 atoms, 54 k-points): 8.1 min on 16 vCPUs (AMD EPYC).", "pydefect, finite-size charge corrections, 10 runs: 2 to 3 s each on 4 vCPUs (AMD EPYC), summing to 24 s.", "Its runs, timed or not, include those on the perfect crystal, and the semilocal search for the defect's structures."]}}